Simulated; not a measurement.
{"formula": "BaMgCu", "space_group": "P-62m", "property": "plasma frequency and Fermi velocity", "method": {"name": "r²SCAN", "program": "The DFT code and BoltzTraP2 26.3.1", "known_error": "In our tests on 28 metals, its plasma frequencies missed the measured ones by 13% in the median and were mostly too high, most of all in the magnets Fe and FeSn, at 1.7 and 2.6 times the measured."}, "notes": ["BoltzTraP2 interpolated the bands from 3000 irreducible k-points. The sums over the Fermi surface are at 300 K, without spin–orbit coupling. The plasma frequency is Drude's, unscreened. All electrons are taken to have one mean free path λ, which isn't calculated. Correlations that make electrons heavier are left out."], "structure": {"cell": {"a": 8.26, "c": 4.359}, "sites": [["Ba", "3f", 0.42, 0, 0], ["Mg", "3g", 0.7822, 0, 0.5], ["Cu", "1a", 0, 0, 0], ["Cu", "2d", "1/3", "2/3", 0.5]], "relaxed_in": "r²SCAN", "starting_structure": "a calculated one from the Alexandria database"}, "values": {"plasma_frequency_eV": 3.02, "rms_fermi_velocity_1e5_m_per_s": 3.64, "resistivity_times_mean_free_path_1e-16_ohm_m2": 22.0, "lowest_plasma_frequency_eV": 2.72, "highest_plasma_frequency_eV": 3.54, "resistivity_times_mean_free_path_along_best_axis_1e-16_ohm_m2": 16.8, "resistivity_times_mean_free_path_along_worst_axis_1e-16_ohm_m2": 26.1}, "ground_state": {"method": "r²SCAN", "program": "dft", "energy_above_hull_meV_per_atom": 96, "magnetic_order": "none"}, "notes_on_the_results": {"notes": ["The plasma frequency is 2.72 eV in the ab plane and 3.54 along c, with a root mean square of 3.02. On their own k-mesh, these sums have 0.76 states per eV and atom at the Fermi level.", "The resistivity times λ is 26.1 × 10⁻¹⁶ Ω m² in the ab plane and 16.8 along c, with a harmonic mean of 22.0."]}, "run_times": {"this_property": ["r²SCAN single point with band energies (9 atoms, 225 k-points, bands at 42 k-points): 31 s on 4 vCPUs (Intel Xeon).", "r²SCAN single point with band energies, 11 runs (9 atoms, 225 k-points): from 6 s (bands at 80 k-points) to 1.9 min (bands at 1,500 k-points) on 16 vCPUs, summing to 6.0 min.", "BoltzTraP2, band interpolation and Boltzmann transport, 6 runs (9 atoms, 6 bands): from 3 s (42 irreducible k-points) to 87 s (3,000 irreducible k-points) on 4 vCPUs (AMD EPYC), summing to 1.9 min.", "Together these used 1.8 vCPU-hours."]}}